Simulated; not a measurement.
{"formula": "CsGd(SO4)2", "space_group": "R32", "property": "band gap", "method": {"name": "HSE06, without phonons or spin–orbit coupling", "program": "dft", "known_error": "In our tests on 19 crystals other than halides to which it gave over 6 eV, HSE06 missed the measured gap, mostly an edge of absorption, by 0.65 eV on average, and was usually too narrow."}, "notes": ["The least direct gap is taken within one spin.", "HSE06's band edges were sought on its k-mesh, at points where the ground state's bands lie at or near their edges, and where its own levels pointed to a narrower gap. So a place that symmetry doesn't fix is usually taken from those bands, and is only rough.", "HSE06 with spin–orbit coupling isn't set up here for magnets.", "Coordinates of k are in the reciprocal axes of the conventional cell.", "The remaining notes are on the crystal's structure and ground state.", "r²SCAN can choose the wrong magnetic order, or give one to a crystal that really has none."], "caution": "The crystal's structure or ground state is in some doubt; see the notes after the results.", "values": {"band_gap_eV": 7.25, "gap_type": "indirect", "valence_top_at": "near k = (0, 0, 0.8)", "conduction_bottom_at": "Γ", "least_direct_gap_eV": 7.31, "least_direct_gap_at": "Γ", "band_gap_with_spin_orbit_eV": null}, "structure": {"cell": {"a": 5.151, "c": 26.817}, "sites": [["Cs", "3a", 0, 0, 0], ["Gd", "3b", 0, 0, 0.5], ["S", "6c", 0, 0, 0.2397], ["O", "6c", 0, 0, 0.2938], ["O", "18f", 0.0492, 0.6374, 0.8868]], "relaxed_in": "r²SCAN", "starting_structure": "a calculated one, made by putting other elements into a structure from the Materials Project or the Crystallography Open Database and relaxing it with the learned potential PET-OMat"}, "ground_state": {"method": "r²SCAN", "program": "dft", "energy_above_hull_meV_per_atom": 12, "band_gap_eV": 4.44, "magnetic_order": "ferromagnetic", "kind_of_order_is_decided_in_this_method": false}, "notes_on_the_results": {"notes": ["At their nearest, the two edges' k-points lie 0.19 Å⁻¹ apart.", "Both edges belong to the minority spin.", "The remaining notes are on the crystal's structure and ground state.", "The crystal lies 12 meV per atom above another structure of this formula, one built by analogy with a form of CsYS₂O₈, in space group P-3.", "The magnetic order is undecided, since the lowest states are too close to rank with confidence."]}, "run_times": {"this_property": ["HSE06 single point with band energies (12 atoms, 32 k-points, bands at 2 k-points, spin-polarised): 51 s on 16 vCPUs (Intel Xeon)."]}}